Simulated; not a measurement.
{"formula": "K2TaI2Br4", "space_group": "P-1", "property": "magnetic ground state among collinear orders", "method": {"name": "r²SCAN+rVV10", "program": "dft", "known_error": "On insulators without a U in our tests, it told rightly whether a magnet has a net moment or is an antiferromagnet in 124 of 135, missed measured ordered moments by 0.4 μB on average, and gave an order to 9 of 22 that really have none. Its competing phases and elements may have used any of our builds. Put on one zero, their energies agreed within 0.13 meV per atom in nine of ten, but about one magnetic run in fifty ended in another state."}, "notes": ["The moments are spins alone, and a site's is that within a sphere whose radius is about 0.4 of its atom's shortest bond. That holds only a third to three quarters of a 4d or 5d ion's spin.", "The values with spin–orbit coupling rest on a further run, with no atom moved and the spins started along c. All the others leave it out.", "Without a U, the gap in r²SCAN+rVV10 of a compound with moments on an open d shell can be several times too narrow.", "The magnetic orders were compared without spin–orbit coupling, which is strong on Ta, and can change which is lowest."], "caution": "Some of these results are doubtful; see the notes after them.", "structure": {"cell": {"a": 7.394, "b": 7.4, "c": 7.544, "alpha": 117.59, "beta": 117.07, "gamma": 93.32}, "sites": [["K", "2i", 0.2538, 0.7029, 0.496], ["Ta", "1a", 0, 0, 0], ["I", "2i", 0.2349, 0.1773, 0.4929], ["Br", "2i", 0.2079, 0.7311, 0.9441], ["Br", "2i", 0.2866, 0.2719, 0.0644]], "relaxed_in": "r²SCAN+rVV10", "starting_structure": "a calculated one from the Alexandria database"}, "values": {"magnetic_order": "antiferromagnetic", "kind_of_order_is_decided_in_this_method": false, "net_moment_μB_per_formula_unit": 0.0, "site_moments_μB": {"Ta": [0.6, -0.6]}, "with_spin_orbit": {"sizes_of_spin_moments_μB": {"Ta": 0.58}}, "without_it_on_the_same_k_points": {"sizes_of_spin_moments_μB": {"Ta": 0.6}}, "list_of_orders": [{"order": "spins opposed in none of the Ta–Ta pairs at 7.33 Å, all at 7.49 Å and none at 7.64 Å", "energy_meV_per_magnetic_atom": -0.8}, {"order": "spins opposed in none of the Ta–Ta pairs at 7.33 Å, half at 7.49 Å and none at 7.64 Å", "energy_meV_per_magnetic_atom": -0.5}, {"order": "parallel spins", "energy_meV_per_magnetic_atom": 0}, {"order": "spins opposed in none of the Ta–Ta pairs at 7.33 Å, all at 7.49 Å and all at 7.64 Å", "energy_meV_per_magnetic_atom": 1.1}, {"order": "the ground state's order (spins opposed in all of the Ta–Ta pairs at 7.33 Å, none at 7.49 Å and half at 7.64 Å)", "energy_meV_per_magnetic_atom": 3.9}]}, "ground_state": {"method": "r²SCAN+rVV10", "program": "dft", "energy_above_hull_meV_per_atom": 24}, "notes_on_the_results": {"notes": ["The lowest orders lie so close that the rougher and the final runs rank them differently, so the kind of order isn't decided.", "By their coarse meshes of k-points, the list's energies can be several meV off.", "The crystal's relaxation began in space group C2/m with 9 atoms in the primitive cell, and didn't keep that symmetry.", "Spins are opposed in half of the Ta–Ta pairs at 7.40 Å and in all at 7.54 Å. The spins form alternating (1 0 −1) layers, 6.1 Å apart. With its spins parallel, the net moment is 1.00 μB per formula unit, which counts the spin outside the spheres too.", "This is the lowest state found from eight collinear starts. The list's distances and energies, per Ta, are from rougher runs with fewer k-points, on the structure to which parallel spins first relaxed. With the two compared states relaxed and with the full k-points, this state lies 1.1 meV per Ta below parallel spins. The order that is lowest in the list has no final run to set against this one, so the pattern of the opposed spins is in doubt. The list leaves out further states, from +4.5 up. In the list, the state at 0 is a metal.", "Parallel spins gain 10.0 meV per Ta by a distortion that changes the crystal's symmetry, to which an opposed order led, and the comparison allows for that."]}}